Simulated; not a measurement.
{"formula": "Gd2CoGe2", "space_group": "C2/m", "property": "Mössbauer parameters", "of": {"nucleus": "155Gd"}, "method": {"name": "r²SCAN", "program": "dft", "known_error": "In our tests its isomer shifts missed 17 measured ones by 0.02 mm/s on average, of a range of 0.7."}, "notes": ["The parameters are for atoms at rest. Velocities are for the γ ray of 86.5 keV. The coupling is eQVzz, for the ground level's tabulated quadrupole moment Q of +1270 mb (Stone, IAEA, INDC(NDS)-0833, 2021). A site's number counts its element's sites in the structure's order.", "The isomer shift is against a source in SmPd₃, from the density at the nucleus by a straight line that is fitted to the measured shifts of 17 sites. Thirteen of those sites are in closely related silicides, and none is in an oxide. In our tests on three metals, Vzz was 0.4 to 1.6 times the measured one.", "Spin–orbit coupling is left out, which can move the gradients at and beside Gd. In our tests it moved some heavy elements' by next to nothing, and Bi's in Bi₂Se₃ by over half.", "The gradients are those of the magnetic state, whose order, uneven filling of the orbitals or slight distortion can give a site a gradient or an asymmetry that the structure's symmetry forbids.", "Where the asymmetry is near 1, the signs and Vzz's axis say little.", "The remaining notes are on the crystal's structure and ground state.", "r²SCAN puts the magnetic metals Cr, Fe and Co too low in energy beside many of their compounds, so one that has been made can seem unstable, most of all where that element is among its competing phases.", "r²SCAN can give a metal moments that are too large, or that the real one lacks, and can choose the wrong order."], "values": {"sites": {"Gd1": {"isomer_shift_mm_per_s": 0.44, "quadrupole_coupling_mm_per_s": 0.89, "Vzz_1e21_V_per_m2": 2.03, "asymmetry": 0.9, "Vzz_axis": "at 80° to its shortest bond (to Ge)"}, "Gd2": {"isomer_shift_mm_per_s": 0.45, "quadrupole_coupling_mm_per_s": 2.61, "Vzz_1e21_V_per_m2": 5.93, "asymmetry": 0.96, "Vzz_axis": "along b"}}, "mean_isomer_shift_mm_per_s": 0.44}, "structure": {"cell": {"a": 10.717, "b": 4.218, "c": 10.326, "beta": 119.03}, "sites": [["Gd", "4i", 0.0038, 0, 0.3285], ["Gd", "4i", 0.1859, 0, 0.1002], ["Co", "4i", 0.2777, 0, 0.6206], ["Ge", "4i", 0.3466, 0, 0.4285], ["Ge", "4i", 0.4953, 0, 0.1285]], "relaxed_in": "r²SCAN", "starting_structure": "a calculated one from the Open Quantum Materials Database"}, "ground_state": {"method": "r²SCAN", "program": "dft", "energy_above_hull_meV_per_atom": 2, "magnetic_order": "antiferromagnetic"}, "notes_on_the_results": {"notes": ["No hyperfine field is given, since in our tests at Eu and Gd its contact part was 3 to 8 times the whole measured field."]}, "run_times": {"this_property": ["r²SCAN single point with electric field gradients, 2 runs (20 atoms, spin-polarised): 3.6 min (288 k-points) and 14 min (540 k-points) on 16 vCPUs (AMD EPYC)."]}}